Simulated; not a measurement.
{"formula": "Li13P4N10Br3", "space_group": "Fm-3m", "property": "band gap", "method": {"name": "HSE06, without phonons or spin–orbit coupling, but for the values that name the coupling", "program": "dft"}, "values": {"band_gap_eV": 4.74, "gap_type": "indirect", "valence_top_at": "X", "conduction_bottom_at": "Γ", "least_direct_gap_eV": 4.85, "least_direct_gap_at": "Γ", "band_gap_with_spin_orbit_eV": 4.74}, "structure": {"cell": {"a": 13.992}, "sites": [["Li", "24e", 0.1417, 0, 0], ["Li", "32f", 0.3666, 0.3666, 0.3666], ["Li", "48h", 0, 0.1821, 0.1821], ["P", "32f", 0.1779, 0.1779, 0.1779], ["N", "32f", 0.1131, 0.1131, 0.1131], ["N", "48g", 0.1144, 0.25, 0.25], ["Br", "24e", 0.3154, 0, 0]], "relaxed_in": "r²SCAN", "starting_structure": "a measured one from the Crystallography Open Database"}, "ground_state": {"method": "r²SCAN", "program": "dft", "energy_above_hull_meV_per_atom": 0, "band_gap_eV": 3.89, "magnetic_order": "none"}, "notes_on_the_results": {"notes": ["Spin–orbit coupling doesn't change the gap in r²SCAN on this structure, and so is taken not to change HSE06's."], "on_the_method": {"known_error": "In our tests on ten ionic halides to which it gave 4 to 6 eV, HSE06 was 1.1 to 2.6 eV narrower than the measured band gap."}}, "run_times": {"this_property": ["HSE06 single point with band energies (60 atoms, 2×2×2 k-mesh, bands at 1 k-point): 17 s on 16 vCPUs (Intel Xeon Platinum 8488C).", "r²SCAN+SOC single point with band energies (60 atoms, 16 k-points, with a search for the band edges over many further k-points): 21 s on 16 vCPUs (AMD EPYC).", "Together these used 10 vCPU-minutes.", "Of these, the runs added for a study of the band edges with spin–orbit coupling (methods run: r²SCAN+SOC) used 5.6 vCPU-minutes.", "A calculation may also rest on runs that weren't added for it."]}}